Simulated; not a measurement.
{"formula": "LaPt2CuGa", "space_group": "I-4m2", "property": "optical response and colour of a metal", "method": {"name": "r²SCAN", "program": "dft", "known_error": "In our tests on 21 metals, its reflectance near 633 nm missed the measured one by 4 percentage points in the median, but by 19 to 28 in copper, TiN and AuAl₂, and in an earlier test by 38 in VN."}, "notes": ["The spectrum is that of independent particles, without local fields or spin–orbit coupling. The free electrons' damping isn't calculated, but taken as 0.1 eV. The transitions between bands are smeared by 0.1 eV, and their lifetimes, which would smooth peaks and dips, are left out.", "A reflectance is a flat surface's at normal incidence, and the colour is that of its mirror reflection in daylight. They and ε are means over polarisations. The film is free-standing and has that mean ε, and the sunlight is AM1.5G. The sphere is far smaller than the wavelength, and a value for a range is a mean over photon energy.", "r²SCAN puts the filled d bands of Cu too high, so any transitions from them begin too low, in a true metal by some tenths of an eV. r²SCAN misplaces the f levels of La, so the transitions from or to them are unreliable.", "The lowest plasmon is taken as the first energy at which ε₁ rises through zero with an ε₂ under 2, or under 5 if that zero is sharp. The strongest peak of energy loss can lie far higher. Over 8 eV ε₁ often grazes zero, so the plasmon can be many eV wide, and another zero could have counted. Its energy hasn't been tested against measurement."], "values": {"unscreened_plasma_energy_of_free_electrons_eV": 5.1, "least_unscreened_plasma_energy_over_polarisations_eV": 4.14, "polarisation_of_plasmon_and_onset": "across c", "lowest_plasmon_eV": 13.03, "interband_onset_eV": null, "reflectance_percent": {"450 nm": 51, "550 nm": 50, "633 nm": 50, "650 nm": 50}, "permittivity_at_633_nm": {"ε1": -0.75, "ε2": 15}, "interband_ε2": {"0.5 eV": 61, "0.75 eV": 48, "1 eV": 42, "1.25 eV": 21, "1.5 eV": 15, "2 eV": 15, "3 eV": 13, "5 eV": 6.0}, "plasmonic_quality_−ε1/ε2_at_633_nm": 0.05, "colour_CIELAB": {"L*": 76, "a*": 1, "b*": -1, "C*": 1}, "sunlight_absorbed_by_an_opaque_piece_percent": 39, "daylight_through_a_10_nm_film_percent": 29, "width_of_hyperbolic_range_eV": 0.0, "absorption_of_a_small_sphere_in_water_um2_per_um3": {"400 to 700 nm": 18, "700 to 1350 nm": 6.3}, "mean_interband_ε2_from_800_to_2500_nm": 36}, "structure": {"cell": {"a": 4.093, "c": 11.441}, "sites": [["La", "2a", 0, 0, 0], ["Pt", "4e", 0, 0, 0.3824], ["Cu", "2c", 0, 0.5, 0.25], ["Ga", "2d", 0, 0.5, 0.75]], "relaxed_in": "r²SCAN", "starting_structure": "a calculated one from the Alexandria database"}, "ground_state": {"method": "r²SCAN", "program": "dft", "energy_above_hull_meV_per_atom": 63, "magnetic_order": "none"}, "notes_on_the_results": {"notes": ["The free electrons' plasma energy is 5.10 eV (5.5 across c and 4.1 along c). The plasmon is given for light polarised across c, where the crystal conducts best. With the transitions between bands, the lowest plasmon lies at 13.03 eV, where that polarisation's ε₁ rises through zero and ε₂, with the free electrons' part, is 1.4. By axis, the lowest plasmons are: none under 8 eV across c and 7.45 eV (a zero at 0.66 eV is too damped) along c.", "For light polarised across c, the ε₂ of the transitions between bands is already over 1 at 0.3 eV, the lowest energy that is looked at, so no onset is given. A clear window, in which it stays under 1 just above the plasmon, is looked for only where the plasmon lies under 5 eV.", "The absorption of a small sphere of it in water has no strong, clear peak between 0.5 and 5 eV, but rises to 83 μm² per μm³ by 5 eV. The sphere's plasmon needs ε₁ near −3.5 and a small ε₂.", "From 7.45 eV to 8 eV, the highest that is looked at, ε₁ is negative for one polarisation and positive for another, and that is the widest of several such stretches. But to count as hyperbolic it has to be larger in size than ε₂ in both, and no such range is 0.05 eV wide. Within that stretch it comes nearest at 7.57 eV, where ε is −0.50 + 3.3i across c and 0.47 + 3.1i along c."]}, "run_times": {"this_property": ["r²SCAN single point with independent-particle optics (5 atoms, 800 k-points, 400-point k-mesh for the optics, 93 bands, k·p interpolation between the k-points): 52 s on 4 vCPUs (AMD EPYC)."]}}